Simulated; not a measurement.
{"title": "Ligand exchange on a hydrogen-ended face, on Si(100)-(2×1), with one H on each dimer atom: SiMe(NMe₂)₃ binds at Si–H and loses NMe₂ as HNMe₂", "sort": "ligand exchange on a hydrogen-ended face", "process": "Steps of this sort occur in a precursor's half-cycle of atomic layer deposition. These molecules and this surface are one of many combinations that were calculated for comparison, and need not be a working process.", "equation": "Si–H* + SiMe(NMe₂)₃ → Si–SiMe(NMe₂)₂* + HNMe₂", "notation": "A star marks what is bound to the surface. Me is methyl and NMe₂ is dimethylamido.", "surface": "Si(100)-(2×1), with one H on each dimer atom", "molecules": ["SiMe(NMe₂)₃, tris(dimethylamino)(methyl)silane", "HNMe₂, dimethylamine"], "series": [{"series": "on several surfaces: SiMe(NMe₂)₃ binds at X–H and loses NMe₂ as HNMe₂", "what_changes": "the surface", "here": "Si(100)-(2×1), with one H on each dimer atom"}, {"series": "on Si(100)-(2×1), with one H on each dimer atom: MMe(NMe₂)₃ binds at Si–H and loses NMe₂ as HNMe₂", "what_changes": "the central atom M", "here": "Si"}, {"series": "on Si(100)-(2×1), with one H on each dimer atom: SiMeL₃ binds at Si–H and loses L as HL", "what_changes": "the ligand L", "here": "NMe₂"}, {"series": "on Si(100)-(2×1), with one H on each dimer atom: a precursor of Si binds at Si–H and loses NMe₂ as HNMe₂", "what_changes": "the rest of the precursor", "here": "SiMe(NMe₂)₃"}], "method": {"slab": "The slab was cut from the bulk crystal, with 7 atomic layers and an H-capped back. The lowest 2 layers and their H are held. The cell has r²SCAN+rVV10's own lattice constants. This is the flat monohydride, whereas a wafer that was last cleaned in HF is rougher and richer in H. For this record DFT relaxed all but the 32 held atoms of the slab's 80 (Si₅₆H₂₄), in a periodic cell of 10.87 by 10.87 Å at 90° (1.18 nm²) that is 30 Å high. Any DFT that went into making the slab beforehand, as for its lattice constants, was done in our DFT code, another plane-wave PAW code.", "dft": "Plane-wave PAW DFT in VASP 6.6.1, with a cutoff of 500 eV, a 2×2 mesh of k-points shifted from Γ by 0.5 and 0.5 of a step, Gaussian smearing of 0.01 eV and a dipole correction. Each gas is one molecule in a box, at the same cutoff. The PAW datasets are VASP's C_GW_new, H_GW, N_GW_new and Si, whose projectors are applied in real space on slabs. Structures were converged on r²SCAN+rVV10's own forces, to 0.03 eV/Å unless a doubt says otherwise, by our optimiser, in which a learned potential only chooses the next point. Each energy is then a single point from a fresh start, with its total moment held at a whole number. Where a closed shell on a slab had orbitals that polarise easily, or a narrow gap, a start with opposed moments was tried too, and a triplet if that won, if the gap was narrow or, in r²SCAN+rVV10, if one atom had filled and empty levels close together. A molecule with a small gap was tried at other total moments. Other methods began from r²SCAN+rVV10's moments, and on a slab kept an open shell's total. The lowest state is given, and that search can miss a lower one. The values in HSE06-D3(BJ), rev-vdW-DF2 and RPBE are such single points on r²SCAN+rVV10's structures, and not those methods' own minima or saddles. RPBE has no dispersion term, so can put a state that dispersion binds, as it does a large adsorbed molecule, far too high. Short launches in RPBE start each run, seed its spins, and print the charges of r²SCAN+rVV10's orbitals, which they then hold still. Their energies and forces, of which VASP can warn, aren't used.", "search": "Paths were searched with the potential PET-MAD (PET-MAD-S 1.6, learned from r²SCAN without spin), with D3(BJ) added. From 2 choices of reacting atoms it relaxed 214 poses with the bonds half made, tried to climb from 27 of them to saddles, and drove the bonds from 20 other starts, and found 24 paths, repeats included. A second learned potential made 143 further searches for saddles and relaxed 200 poses of the adsorbed gas. The path that is given began as the second potential's proposal. 5 of the lowest paths were then tried in DFT. The record gives one that runs downhill from the gas if there is one, and otherwise the lowest, preferring those without side reactions. Each saddle has a negative curvature in DFT, and was followed down on both sides. A lower path, or another reaction altogether, may exist. Any barrier between the gas and the path's start wasn't searched for in DFT.", "clusters": "A value “on a cluster” is the slab's in HSE06-D3(BJ), plus the named method's less HSE06-D3(BJ)'s on C7H31N3Si5, which is cut from each structure around the reacting atoms, with H on its 8 cut bonds. A gas is its own cluster. Those runs are PySCF's, all-electron and scalar-relativistic (X2C), with density fitting and no counterpoise correction. The functionals are in x2c-TZVPPall with added diffuse functions, and the VV10 and rVV10 terms are evaluated on densities that were converged without them. Whatever the cluster leaves out, such as most of a molecule's binding by dispersion, stays the hybrid's. As a test of the cut, the change from r²SCAN+rVV10 to HSE06-D3(BJ) in the barrier differs by 0.04 eV between cluster and slab, or 3% of that value. In six other cases, ωB97M-V's values on a cluster lay a mean 0.07 eV (6%) from its values on the whole slab in our DFT code, mostly binding more, and 0.19 eV (25%) for one adsorption.", "zero_point_terms": "They are harmonic, from the vibrations of 12 atoms at and around the reacting bonds, with all the others held. Each is for r²SCAN+rVV10's own states, and needn't suit a method whose value is between others. None is given for a value whose free molecule isn't wholly among those atoms. DFT's are from central differences of 0.03 Å, which soften the turning of an X–H, so that a free H₂'s or HF's reads up to about 200i cm⁻¹. "}, "known_errors": ["This sort of step hasn't been checked against measurements. Where 17 of our saddles' energies from the gas were set against experiments, mostly for small molecules on silicon and metals, r²SCAN+rVV10 was off by 0.38 eV on average (70% of their mean size), and too low in 16. On the same structures the error was 0.30 eV (55%) in rev-vdW-DF2, 0.28 eV (51%) in RPBE. These checks, and any counts of repeated searches, are from calculations in our DFT code, another code. On our DFT code's structures for 81 cases, VASP's barriers and energies differed from that code's by a mean 0.016 eV in r²SCAN+rVV10 (1.4% of their mean size), by 0.009 eV or less in HSE06-D3(BJ) and RPBE (under 1%), and by 0.031 eV in rev-vdW-DF2 (3%). In the 38 quickest of 64 cases that were repeated whole, r²SCAN+rVV10's values differed by a median 0.013 eV (1%). But three of those searches ended with another path or site, and had values up to fourfold, or 1.5 eV, apart.", "In 97 random steps of this kind, searched with one potential, a second search with twice the tries found a path more than 0.1 eV lower, or one with no barrier, in 16, where barriers averaged 0.9 eV. Three slower ones hadn't ended, and neither search can find a mechanism that wasn't among its routes.", "In our DFT code, a finer k-mesh moved barriers and reaction energies by under 0.01 eV on average (under 1%), and by 0.17 eV at most.", "Energies are electronic ones, extrapolated to no smearing, with no zero-point, thermal or entropy terms and no spin–orbit coupling. They hold for this slab and coverage, and the slab's size wasn't varied for this case."], "reacting_bonds": {"site_and_mechanism": "at a SiH bonded to three Si, with that group's own hydrogen", "bonds_to_form": ["H79–N96", "Si81–Si55"], "bonds_to_break": ["Si55–H79"], "bonds_free_to_break_or_stay": ["Si81–N96"]}, "outcome": "One saddle was found on the path.", "values": [{"quantity": "barrier", "definition": "The energy of the saddle less that of the path's start.", "eV": {"r²SCAN+rVV10": 1.53, "HSE06-D3(BJ)": 1.46, "rev-vdW-DF2": 1.4, "RPBE": 2.05, "ωB97M-V on a cluster": 1.64}, "agreement": "The slab's 3 methods with dispersion span 0.13 eV, or 8% of r²SCAN+rVV10's value.", "zero_point_term_to_add_eV": {"r²SCAN+rVV10": 0.1}}, {"quantity": "saddle's energy from the gas", "definition": "The energy of the saddle less that of the reactants apart. It's negative where the saddle lies below the gas's level.", "eV": {"r²SCAN+rVV10": 0.97, "HSE06-D3(BJ)": 0.81, "rev-vdW-DF2": 0.84, "RPBE": 2.51, "ωB97M-V on a cluster": 1.02}, "agreement": "The slab's 3 methods with dispersion agree on the sign, and span 0.16 eV, or 16% of r²SCAN+rVV10's value. RPBE, without dispersion, has the same sign as r²SCAN+rVV10."}, {"quantity": "reverse barrier", "definition": "The energy of the saddle less that of the path's end.", "eV": {"r²SCAN+rVV10": 1.2, "HSE06-D3(BJ)": 1.31, "rev-vdW-DF2": 1.15, "RPBE": 1.44, "ωB97M-V on a cluster": 1.27}, "agreement": "The slab's 3 methods with dispersion span 0.16 eV, or 13% of r²SCAN+rVV10's value.", "zero_point_term_to_add_eV": {"r²SCAN+rVV10": 0.0}}, {"quantity": "largest rise", "definition": "Each method's own largest rise from one state to a later one, between the reactants and the products, among the states that it calculated. In r²SCAN+rVV10 it's from the path's start to the saddle.", "eV": {"r²SCAN+rVV10": 1.53, "HSE06-D3(BJ)": 1.46, "rev-vdW-DF2": 1.4, "RPBE": 2.51, "ωB97M-V on a cluster": 1.64}, "agreement": "The slab's 3 methods with dispersion span 0.13 eV, or 8% of r²SCAN+rVV10's value.", "zero_point_term_to_add_eV": {"r²SCAN+rVV10": 0.1}}, {"quantity": "adsorption energy", "definition": "The energy of the path's start less that of the reactants apart. It's negative where the gas binds, before it reacts. Only places near the reacting sites were searched.", "eV": {"r²SCAN+rVV10": -0.56, "HSE06-D3(BJ)": -0.65, "rev-vdW-DF2": -0.56, "RPBE": 0.46, "ωB97M-V on a cluster": -0.62}, "agreement": "The slab's 3 methods with dispersion agree on the sign, and span 0.09 eV, or 16% of r²SCAN+rVV10's value. RPBE, without dispersion, has the opposite sign to r²SCAN+rVV10."}, {"quantity": "reaction energy", "definition": "The energy of the products apart less that of the reactants apart. It's negative where the step releases energy. The surface after was relaxed from this path's end, and may not be in its lowest form.", "eV": {"r²SCAN+rVV10": 0.12, "HSE06-D3(BJ)": -0.14, "rev-vdW-DF2": 0.03, "RPBE": 0.83, "ωB97M-V on a cluster": 0.1}, "agreement": "The slab's 3 methods with dispersion disagree on the sign, and span 0.26 eV, or 217% of r²SCAN+rVV10's value. RPBE, without dispersion, has the same sign as r²SCAN+rVV10."}, {"quantity": "reaction energy before anything leaves", "definition": "The energy of the path's end less that of the reactants apart.", "eV": {"r²SCAN+rVV10": -0.23, "HSE06-D3(BJ)": -0.5, "rev-vdW-DF2": -0.31, "RPBE": 1.07, "ωB97M-V on a cluster": -0.25}, "agreement": "The slab's 3 methods with dispersion agree on the sign, and span 0.27 eV, or 117% of r²SCAN+rVV10's value. RPBE, without dispersion, has the opposite sign to r²SCAN+rVV10."}, {"quantity": "desorption energy of what leaves", "definition": "The energy of the products apart less that of the path's end. It includes the surface's relaxation afterwards, and no barrier to it was searched for.", "eV": {"r²SCAN+rVV10": 0.35, "HSE06-D3(BJ)": 0.36, "rev-vdW-DF2": 0.34, "RPBE": -0.25, "ωB97M-V on a cluster": 0.36}, "agreement": "The slab's 3 methods with dispersion agree on the sign, and span 0.02 eV, or 6% of r²SCAN+rVV10's value. RPBE, without dispersion, has the opposite sign to r²SCAN+rVV10."}], "notes": ["A separate search over sites and conformers found no product of this equation alone that lies more than 0.05 eV below this path's.", "No rate is given, since the barrier or the vibrations that were calculated don't support one.", "HSE06-D3(BJ)'s exact exchange is on VASP's coarser grid (PRECFOCK = Fast). "], "states": {"about": "All of these are r²SCAN+rVV10's, unless a key names another method. An atom's number is its place in the cell, and a bonded neighbour is any atom within about 1.3 times the sum of the covalent radii, which at a saddle can be a mere contact. Energies count from the surface before the step, with any arriving gas far away. An imaginary wavenumber is from DFT's curvature along a direction that the optimiser's model gave, so its size is roughly a lower limit. Stiff vibrations are the harmonic ones above 1300 cm⁻¹, of the atoms around the reacting bonds alone. A slab's gap and edges are those of the whole thin slab at its k-points, surface states and underside included, so they aren't the material's own. Those points omit Γ, so they can overstate even the slab's gap, and serve only to compare states. Where a molecule has no bound empty level, its LUMO is a state of its box. The dipole is the whole cell's, and is positive where its positive end is on top. Bader's charges are left out where their basins were doubtful, and on a slab with covalent bonds between like atoms, where their signs can mislead. Hirshfeld's are on another scale, and are usually several times smaller. ", "in_order": [{"state": "the surface before the step", "is": "a minimum", "lengths_Å": {"Si55–H79": 1.49}, "stiff_vibrations_per_cm": [2156], "bonded_neighbours_Å": {"Si55": "H79 1.49, Si47 2.35, Si42 2.36, Si54 2.41", "H79": "Si55 1.49"}, "hirshfeld_charges_e": {"Si55": 0.07, "H79": -0.07}, "gap_eV": {"r²SCAN+rVV10": 1.69, "HSE06-D3(BJ)": 2.12}, "band_edges_from_the_vacuum_eV": {"r²SCAN+rVV10": {"highest_filled": -5.26, "lowest_empty": -3.56}, "HSE06-D3(BJ)": {"highest_filled": -5.5, "lowest_empty": -3.38}}, "dipole_e_Å": 0.04}, {"state": "the arriving gas", "is": "a molecule of SiC₇H₂₁N₃", "lengths_Å": {"Si81–N96": 1.72}, "bonded_neighbours_Å": {"Si81": "N96 1.72, N87 1.72, N105 1.72, C82 1.87", "N96": "C97 1.45, C95 1.45, Si81 1.72"}, "hirshfeld_charges_e": {"Si81": 0.44, "N96": -0.18}, "homo_lumo_gap_eV": {"r²SCAN+rVV10": 4.64, "HSE06-D3(BJ)": 5.03}}, {"state": "the path's start", "is": "a minimum", "energy_eV": -0.56, "lengths_Å": {"H79–N96": 2.58, "Si81–Si55": 4.53, "Si55–H79": 1.49, "Si81–N96": 1.73}, "stiff_vibrations_per_cm": [2173], "bonded_neighbours_Å": {"Si55": "H79 1.49, Si47 2.35, Si42 2.35, Si54 2.41", "H79": "Si55 1.49", "Si81": "N105 1.72, N96 1.73, N87 1.73, C82 1.87", "N96": "C95 1.45, C97 1.45, Si81 1.73"}, "hirshfeld_charges_e": {"Si55": 0.07, "H79": -0.06, "Si81": 0.44, "N96": -0.17}, "gap_eV": {"r²SCAN+rVV10": 1.37, "HSE06-D3(BJ)": 2.12}, "dipole_e_Å": 0.21}, {"state": "the saddle", "is": "a saddle", "energy_eV": 0.97, "lengths_Å": {"H79–N96": 1.02, "Si81–Si55": 2.75, "Si55–H79": 2.51, "Si81–N96": 2.16}, "angles_deg": {"Si55–H79–N96": 117, "Si81–N96–H79": 104, "H79–Si55–Si81": 59, "N96–Si81–Si55": 78}, "stiff_vibrations_per_cm": [1458, 3362], "bonded_neighbours_Å": {"Si55": "Si42 2.38, Si47 2.43, Si54 2.44, Si81 2.75", "H79": "N96 1.02", "Si81": "N105 1.75, N87 1.78, N96 2.16, C82 1.88, Si55 2.75", "N96": "H79 1.02, C97 1.47, C95 1.47, Si81 2.16"}, "hirshfeld_charges_e": {"Si55": -0.02, "H79": 0.08, "Si81": 0.39, "N96": -0.07}, "gap_eV": {"r²SCAN+rVV10": 1.66, "HSE06-D3(BJ)": 2.09}, "dipole_e_Å": 0.66}, {"state": "the path's end", "is": "a minimum", "energy_eV": -0.23, "lengths_Å": {"H79–N96": 1.02, "Si81–Si55": 2.38, "Si55–H79": 4.55, "Si81–N96": 4.5}, "stiff_vibrations_per_cm": [1471, 3448], "bonded_neighbours_Å": {"Si55": "Si47 2.37, Si81 2.38, Si42 2.38, Si54 2.42", "H79": "N96 1.02", "Si81": "N105 1.73, N87 1.73, C82 1.87, Si55 2.38", "N96": "H79 1.02, C97 1.45, C95 1.45"}, "hirshfeld_charges_e": {"Si55": 0.01, "H79": 0.09, "Si81": 0.35, "N96": -0.15}, "gap_eV": {"r²SCAN+rVV10": 1.68, "HSE06-D3(BJ)": 2.12}, "dipole_e_Å": 0.29}, {"state": "the surface after the step", "is": "a minimum", "lengths_Å": {"Si81–Si55": 2.37}, "bonded_neighbours_Å": {"Si55": "Si47 2.37, Si42 2.37, Si81 2.37, Si54 2.42", "Si81": "N87 1.73, N105 1.73, C82 1.87, Si55 2.37"}, "hirshfeld_charges_e": {"Si55": 0.01, "Si81": 0.35}, "gap_eV": {"r²SCAN+rVV10": 1.68, "HSE06-D3(BJ)": 2.12}, "band_edges_from_the_vacuum_eV": {"r²SCAN+rVV10": {"highest_filled": -4.69, "lowest_empty": -3.0}, "HSE06-D3(BJ)": {"highest_filled": -4.97, "lowest_empty": -2.85}}, "dipole_e_Å": 0.41}, {"state": "the leaving gas", "is": "a molecule of C₂H₇N", "lengths_Å": {"H79–N96": 1.01}, "stiff_vibrations_per_cm": [1473, 3490], "bonded_neighbours_Å": {"H79": "N96 1.01", "N96": "H79 1.01, C97 1.45, C95 1.45"}, "hirshfeld_charges_e": {"H79": 0.1, "N96": -0.17}, "homo_lumo_gap_eV": {"r²SCAN+rVV10": 5.13, "HSE06-D3(BJ)": 5.61}}]}, "structures": {"about": "Positions in Å of the reacting groups and the atoms that hold them, with the vacuum along +z. The slab is periodic in its plane, so two bonded atoms may be printed a cell apart. The minima and saddles are r²SCAN+rVV10's.", "the path's start": "Si42 6.87 9.43 13.72; Si47 9.59 12.15 13.71; Si54 10.37 8.66 14.93; Si55 8.67 10.36 14.93; H79 8.29 10.73 16.32; Si81 7.17 9.66 19.14; C82 7.99 8.15 18.41; H83 7.30 7.30 18.48; H84 8.93 7.86 18.89; H85 8.19 8.32 17.35; C86 7.55 8.42 21.62; N87 6.75 9.29 20.78; C88 5.91 10.17 21.56; H89 8.24 8.99 22.27; H90 6.91 7.82 22.28; H91 8.14 7.73 21.02; H92 6.49 10.81 22.24; H93 5.21 9.59 22.18; H94 5.32 10.82 20.90; C95 9.65 10.89 18.65; N96 8.23 11.00 18.89; C97 7.85 12.33 19.32; H98 9.98 11.60 17.88; H99 10.24 11.10 19.56; H100 9.91 9.89 18.30; H101 8.38 12.63 20.25; H102 8.10 13.08 18.55; H103 6.78 12.39 19.51; C104 5.50 11.07 17.36; N105 5.67 10.10 18.42; C106 4.43 9.40 18.71; H107 4.72 11.80 17.62; H108 5.19 10.60 16.41; H109 6.43 11.61 17.18; H110 3.66 10.09 19.07; H111 4.03 8.90 17.81; H112 4.60 8.64 19.48", "the saddle": "Si42 6.92 9.44 13.77; Si47 9.52 12.07 13.81; Si54 10.37 8.68 14.93; Si55 8.59 10.33 15.21; H79 9.80 11.86 16.80; Si81 8.02 10.30 17.91; C82 8.71 8.56 18.10; H83 8.18 8.08 18.93; H84 9.78 8.49 18.29; H85 8.50 7.98 17.20; C86 8.64 10.32 20.70; N87 7.82 10.78 19.60; C88 6.87 11.77 20.05; H89 9.25 11.13 21.14; H90 8.02 9.93 21.52; H91 9.31 9.52 20.39; H92 7.37 12.63 20.53; H93 6.17 11.36 20.80; H94 6.28 12.15 19.21; C95 10.97 11.11 18.28; N96 9.69 11.67 17.80; C97 9.39 12.95 18.45; H98 11.77 11.85 18.17; H99 10.87 10.83 19.33; H100 11.22 10.23 17.69; H101 9.31 12.79 19.53; H102 10.18 13.68 18.25; H103 8.44 13.34 18.08; C104 5.63 11.02 16.50; N105 6.33 10.28 17.51; C106 5.38 9.67 18.43; H107 4.93 11.74 16.95; H108 5.03 10.36 15.85; H109 6.32 11.59 15.87; H110 4.77 10.43 18.95; H111 4.68 9.03 17.87; H112 5.88 9.06 19.18", "the path's end": "Si42 6.90 9.45 13.76; Si47 9.59 12.13 13.75; Si54 10.38 8.65 14.91; Si55 8.68 10.36 15.04; H79 11.81 11.72 18.05; Si81 8.32 10.69 17.36; C82 9.41 9.59 18.40; H83 9.24 9.74 19.47; H84 10.46 9.80 18.20; H85 9.23 8.54 18.17; C86 9.14 12.77 19.04; N87 8.74 12.33 17.71; C88 8.16 13.42 16.96; H89 9.81 13.63 18.96; H90 8.27 13.08 19.65; H91 9.69 11.99 19.57; H92 8.90 14.23 16.83; H93 7.28 13.86 17.46; H94 7.85 13.10 15.96; C95 13.21 10.78 19.21; N96 12.38 11.92 18.87; C97 13.15 13.12 18.62; H98 13.99 10.56 18.46; H99 13.72 10.98 20.16; H100 12.59 9.89 19.34; H101 13.69 13.40 19.54; H102 13.90 13.02 17.82; H103 12.49 13.95 18.36; C104 5.61 10.87 16.97; N105 6.68 10.20 17.66; C106 6.22 9.48 18.83; H107 5.14 11.66 17.58; H108 4.82 10.16 16.69; H109 5.97 11.34 16.05; H110 5.78 10.14 19.58; H111 5.45 8.75 18.54; H112 7.04 8.92 19.29"}, "run_times": ["search for the step's paths with the learned potential PET-MAD and D3(BJ) (112 atoms): 5,231 s on 16 vCPUs (AMD EPYC).", "first guesses at the step's saddles with the learned potential PET-MAD and D3(BJ) (112 atoms): 455 s on 16 vCPUs (AMD EPYC).", "searches for saddles and their ends with a learned potential, and not DFT, 3 runs (112 atoms): 27 to 279 s each on one shared H100.", "relaxations with a learned potential, and not DFT, 2 runs (102 to 112 atoms): 16 to 28 s each on one shared H100.", "checks of the proposed structures with the learned potential PET-MAD and D3(BJ), 2 runs (112 atoms): 57 to 170 s each on 8 vCPUs (AMD EPYC, Intel Xeon).", "search for the lowest product with the learned potential PET-MAD and D3(BJ) (112 atoms): 634 s on 16 vCPUs (AMD EPYC).", "single points of a molecule or a capped cluster in HSE06-D3(BJ), ωB97M-V, r²SCAN+rVV10, in a triple-zeta basis, in PySCF, 2 runs (10 to 14 atoms): 35 to 55 s each on 8 vCPUs (AMD EPYC).", "single points of a molecule or a capped cluster in HSE06-D3(BJ), ωB97M-V, r²SCAN+rVV10, in a triple-zeta basis, in PySCF, 5 runs (32 to 46 atoms): 201 to 647 s each on 16 vCPUs (AMD EPYC, Intel Xeon)."]}